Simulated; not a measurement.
{"formula": "Ti2FeNiSb2", "space_group": "R3m", "property": "Bader charges", "method": {"name": "r²SCAN, with Bader's analysis of the density", "program": "our DFT code", "known_error": "In our tests on over 100 crystals, our DFT code's and VASP's mean charges of an element differed by 0.01 e in the median, and by about 0.3 e at most, in perchlorates, where our DFT code's match a calculation with all the electrons."}, "notes": ["A Bader charge is not an oxidation state: in a salt it's usually smaller, and in an alloy it also counts how the atoms share the space.", "Our own script averages the atoms' charges, and gives any maximum of the density on a bond between two like atoms of a non-metal or metalloid to those atoms.", "The values leave out spin–orbit coupling."], "caution": "The crystal's structure or ground state is in some doubt; see the notes after the results.", "structure": {"cell": {"a": 4.176, "c": 20.228}, "sites": [["Ti", "3a", 0, 0, 0], ["Ti", "3a", 0, 0, 0.4927], ["Fe", "3a", 0, 0, 0.1182], ["Ni", "3a", 0, 0, 0.6221], ["Sb", "3a", 0, 0, 0.2447], ["Sb", "3a", 0, 0, 0.7483]], "relaxed_in": "r²SCAN", "starting_structure": "a calculated one from the Materials Project"}, "values": {"mean_charges_e": {"Ti": 1.35, "Fe": -0.85, "Ni": -0.9, "Sb": -0.48}, "mean_basin_volumes_Å3": {"Ti": 11.0, "Fe": 15.2, "Ni": 15.8, "Sb": 24.5}}, "ground_state": {"method": "r²SCAN", "program": "our DFT code", "energy_above_hull_meV_per_atom": 0, "magnetic_order": "none"}, "notes_on_the_results": {"notes": ["The remaining notes are on the crystal's structure and ground state.", "Without spin–orbit coupling, a narrow gap in r²SCAN of a compound of Sb, Te, Hg or Tl can be too wide as well as too narrow."]}, "run_times": {"this_property": ["Our DFT code, r²SCAN single point with Bader charges (6 atoms, 392 k-points): 17 s on 4 vCPUs (AMD EPYC)."]}}